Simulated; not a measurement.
{"formula": "Zn3BeO4", "space_group": "Pmn2_1", "property": "point defect", "of": {"defect": "interstitial Be"}, "method": {"name": "HSE06 supercell at one k-point, with the atoms held where r²SCAN left them after a search in PBEsol, and corrected for its size", "program": "VASP 6.6.1, with our DFT code for the band gap and the permittivities, and pydefect 0.10.1 for the correction"}, "notes": ["Charges from +2 to 0 were calculated, in a supercell of 64 atoms whose images lie 9.6 Å apart. There, at one mean-value k-point, away from Γ, VASP relaxed six defect structures with PBEsol, and then, with r²SCAN, the best at each charge that the defect held. A relaxation stops, often at its first step in the second functional, once it is predicted to gain under 4 meV more in the first or 8 meV in the second, and that gain is counted. One that runs out of steps may have up to 50 meV left. The size correction (after Kumagai and Oba) uses a static permittivity of 8.3 to 9.0 by axis.", "Only its likeliest places were calculated, so a lower one may have been missed. Only the nearest neighbours are listed, so longer bonds may be left out.", "The remaining notes are on the crystal's structure and ground state.", "The gap of an oxide of Zn, Cd, In or tetravalent Sn in r²SCAN is often half the real one."], "caution": "Some of these results are doubtful; see the notes after them.", "structure": {"cell": {"a": 6.163, "b": 5.35, "c": 5.011}, "sites": [["Zn", "2a", 0, 0.1536, 0], ["Zn", "4b", 0.2476, 0.3283, 0.4979], ["Be", "2a", 0, 0.8273, 0.4966], ["O", "2a", 0, 0.1199, 0.6066], ["O", "2a", 0, 0.8229, 0.1689], ["O", "4b", 0.2231, 0.6817, 0.6047]], "relaxed_in": "r²SCAN", "starting_structure": "a calculated one from the Alexandria database"}, "values": {"host_band_gap_eV": 3.48, "stable_charges": [2, 1, 0], "further_charges_may_be_stable": true, "transition_levels": [{"charges": "+2/+1", "above_valence_band_eV": 3.26, "below_conduction_band_eV": 0.22, "kind": "shallow donor"}, {"charges": "+1/0", "above_valence_band_eV": 3.43, "below_conduction_band_eV": 0.06, "kind": "shallow donor"}]}, "ground_state": {"method": "r²SCAN", "program": "our DFT code", "energy_above_hull_meV_per_atom": 23, "magnetic_order": "none"}, "notes_on_the_results": {"notes": ["VASP then ran HSE06 on two of the defect's structures and on the perfect cell, with the atoms held. Those are the states that were stable in r²SCAN or might become so, and the hybrid hasn't tested any other charge. The valence-band top is the perfect cell's highest level, moved by r²SCAN's step from its k-point to the true top, and the gap of 3.5 eV is HSE06's by our DFT code.", "As the Fermi level rises through the gap, the defect's charge goes from +2 to +1, then 0. (+2/+1) is shallow: no deeper state of its electron was found, and a hydrogen-like model with a calculated band mass of 0.3 free-electron masses binds it by roughly 0.22 eV. (+1/0) is shallow: no deeper state of its electron was found, and a hydrogen-like model with a calculated band mass of 0.3 free-electron masses binds it by roughly 0.055 eV. No negative state was found to be stable in the gap.", "Counting from the valence-band top, the study from r²SCAN's energies, in the same gap, has (+2/+1) shallow, about 0.22 eV from the conduction-band bottom by a hydrogen-like model; (+1/0) shallow, about 0.055 eV from the conduction-band bottom by a hydrogen-like model.", "At a charge of +2, it has 3 O at 1.56 Å.", "In HSE06 some of the charge is in a band at a charge of +1, so that state is left out.", "No run was made at a negative charge, since the search stops where PBEsol shows no level of the defect's own for more electrons, so such a state isn't ruled out.", "These further numbers aren't settled. A state at a charge of +1 isn't counted, since some of the charge is in a band. If it is counted, then by HSE06's own states, at +2 and +1, (+2/+1) lies 0.04 eV inside the conduction band. The energy of so spread an electron depends on the cell. At its one k-point, the perfect crystal's lowest empty level lies 1.02 eV above the conduction-band bottom, and the electron gains up to 0.20 eV by exchange with itself.", "A shallow level's depth isn't the hybrid's own, since the model takes its mass and permittivity from the study in r²SCAN. HSE06 often makes so wide a gap too narrow, by a few tenths of an eV or, in the widest, by over 2 eV, so levels may lie further from one edge or both than is given, and one just inside the true gap may be missed.", "The remaining notes are on the crystal's structure and ground state.", "Learned potentials relaxed some other structures of this formula and put them higher, and DFT didn't calculate them, so one may still be lower."], "on_the_method": {"known_error": "This sort of defect wasn't checked systematically, but donors' levels deeper than 0.1 eV were 0.3 eV from measured ones on average, and anion vacancies' 0.5 eV."}}, "run_times": {"this_property": ["Our DFT code, r²SCAN single point (16 atoms, 72 k-points): 12 s on 4 vCPUs (AMD EPYC).", "Our DFT code, HSE06 single point (16 atoms, 64 k-points): 37 s on 16 vCPUs (AMD EPYC).", "Our DFT code, r²SCAN single point with band energies (16 atoms, 108 k-points, bands at 4 k-points): 17 s on 4 vCPUs (AMD EPYC).", "Our DFT code, r²SCAN DFPT Γ-point phonons, permittivity and Born charges with their ground state (16 atoms, 96 k-points, further k-points of its own for the field's response): 62 s on 16 vCPUs (AMD EPYC).", "pydefect, finite-size charge corrections, 7 runs: 2 to 3 s each on 4 vCPUs (AMD EPYC), summing to 17 s.", "Its runs, timed or not, include those on the perfect crystal, and the semilocal search for the defect's structures."]}}